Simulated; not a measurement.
{"formula": "Sr8Pd3In4N5", "space_group": "Immm", "property": "orbital make-up of the electronic states", "method": {"name": "r²SCAN, with Löwdin's projections of the states", "program": "our DFT code", "known_error": "In our tests on 61 crystals, our DFT code and VASP agreed within 0.05 eV on a centre and 1 point on a share nine times in ten, but another choice of orbitals often changes a share by 10 to 60% of itself, and typically moves a centre by 0.1 eV, or by 0.3 for an early metal's d and 0.7 for a metal's p."}, "notes": ["Our DFT code projects the states on free atoms' orbitals, made orthogonal by Löwdin's method, and our own script averages over energy, so counts and shares are approximate.", "A shell's centre is the mean energy of the middle 80% of its filled states, over all its element's atoms, and its marks are the means around their 10% and 90% points. Its count includes its share of the bonds, so a formally empty shell has one too.", "What a shell has below the lowest energy that is counted, as in the 2s bands of N, O and F, is left out, so its count can be short.", "Energies are from the Fermi level, and states are counted down to −12 eV, or −17 for In 5s. A shell may have gaps between its marks, so its centre is a mean and needn't be a level. Weight in a distant band can pull a mark far out, and the centre too.", "Densities of states are of both spins, and are converged to about 5%, except beside narrow peaks and in dips. Those at the Fermi level are averaged over about 0.1 eV, so beside a steep edge they take in its tail.", "The rest of the states lies in shells that aren't named, such as most elements' outer s, or in no orbital, as between the atoms. Most metals' empty p shells aren't projected on, so their neighbours' counts and shares take in part of that weight.", "The empty d shell of Sr is projected on for the shares, and not for the counts.", "The d shell of Sr is wide enough to take in part of the neighbours' states, so its weight at the Fermi level can be too high.", "These states are calculated without spin–orbit coupling, which would split In 5p."], "caution": "The crystal's structure or ground state is in some doubt; see the notes after the results.", "values": {"filled_shells": {"Pd 4d": {"electrons_per_atom": 9.0, "centre_eV": -2.84, "lower_mark_eV": -4.4, "upper_mark_eV": -0.9}, "In 5s": {"electrons_per_atom": 1.4, "centre_eV": -4.78, "lower_mark_eV": -8.2, "upper_mark_eV": -1.6}, "In 5p": {"electrons_per_atom": 2.1, "centre_eV": -2.32, "lower_mark_eV": -6.3, "upper_mark_eV": -0.5}, "N 2p": {"electrons_per_atom": 4.6, "centre_eV": -2.12, "lower_mark_eV": -4.4, "upper_mark_eV": -0.4}}, "states_at_the_fermi_level_per_eV_per_atom": 0.43, "mean_states_per_eV_per_atom_in_ranges_from_the_fermi_level": {"−1.5 to 0 eV": 0.62, "−0.3 to 0 eV": 0.58, "0 to 0.3 eV": 0.34, "0 to 1.5 eV": 0.22}, "shares_at_the_fermi_level_percent": {"N 2p": 40, "Pd 4d": 27, "Sr 4d": 14, "In 5p": 14, "In 5s": 2, "the rest": 3}, "states_at_the_fermi_level_per_eV_per_atom_of_its_element": {"Sr 4d": 0.16, "Pd 4d": 0.77, "In 5s": 0.039, "In 5p": 0.3, "N 2p": 0.69}}, "structure": {"cell": {"a": 3.837, "b": 12.646, "c": 19.259}, "sites": [["Sr", "8l", 0, 0.3483, 0.3988], ["Sr", "8l", 0, 0.3551, 0.2161], ["Pd", "2a", 0, 0, 0], ["Pd", "4i", 0, 0, 0.1892], ["In", "4g", 0, 0.3626, 0], ["In", "4i", 0, 0, 0.414], ["N", "2b", 0, 0.5, 0.5], ["N", "8l", 0, 0.1635, 0.1919]], "relaxed_in": "r²SCAN", "starting_structure": "a calculated one from the Open Quantum Materials Database"}, "ground_state": {"method": "r²SCAN", "program": "our DFT code", "energy_above_hull_meV_per_atom": 65, "magnetic_order": "ferromagnetic", "kind_of_order_is_decided_in_this_method": false}, "notes_on_the_results": {"notes": ["Within 1.5 eV of the Fermi level the density of states, per eV and atom and averaged over about 0.1 eV, is highest (1.42) at the lower end of that range. Within 1.5 eV of the Fermi level it is lowest (0.031) at +0.90 eV.", "The remaining notes are on the crystal's structure and ground state.", "The magnetic order is undecided, since a rougher run with opposed spins, which are slight within the atomic spheres, ended near or below parallel spins and wasn't followed up. DFT often gives a metal weak moments that the real one lacks, so this one's may not be real."]}, "run_times": {"this_property": ["Our DFT code, r²SCAN single point with density of states, 2 runs (20 atoms, 10×10×10 k-mesh, 18×18×18 k-mesh for the density of states, spin-polarised): 19 to 27 min each on 16 vCPUs (Intel Xeon).", "Of these, the runs added for the analysis of the shells (methods run: r²SCAN) used 5.0 vCPU-hours.", "Of these, the runs added for the analysis of the Fermi level (methods run: r²SCAN) used 7.1 vCPU-hours.", "A calculation may also rest on runs that weren't added for it."]}}